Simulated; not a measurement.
{"material": "amorphous SiO₂/largely crystalline HfO₂ with an oxide layer of 50% Mg and 50% Po, at 10.9×10¹⁴ cations/cm²", "family": "thinner and thicker dipole layers between amorphous silica and largely crystalline hafnia", "design": {"dopant": "Mg", "codopant": "Po", "share": 50, "cations": 12}, "added_cations_1e14_per_cm2": {"Mg": 5.44, "Po": 5.44}, "method": "Learned potentials made this structure. NEP89 quenched the two films, and PET-MAD relaxed them, and then, with every mass set to 25 u, melted the middle of the stack at 5000 K, held it at 3200 K for 4.5 ps, cooled it to 1400 K in 9 ps and then to 100 K, and relaxed it. r²SCAN at 500 eV (PAW, Γ point, dipole correction) then relaxed it for up to 12 steps, towards 0.12 eV/Å. Atoms tagged 0 stayed where the potentials put them, and those tagged 2 moved as one body. The undoped stacks' and crystalline oxides' values were calculated beforehand in the DFT code, with the same PAW files. A threshold shift is the vacuum step of a blank, which is the same stack with a layer of HfO₂, less this stack's. The blank's layer has as many cations as this one. What HSE06 adds to the blank is taken from a blank with eight. No cell was tested for whether bonds still join the silica to the hafnia.", "check_against_measurements": "At this dose the method failed its check. With La, Al and Y, mean shifts from the blank were 0.37 V off, where predicting no shift gives 0.29, though the three came out in the measured order. From the stack with no layer, which wasn't the check's zero, they were 0.20 V off. The measured values were interpolated or scaled from other doses, and the other elements and quantities are unchecked at this one. Measured with Mg alone, in other stacks: −0.2 V (Ritzenthaler et al., ICICDT 2015) and −0.5 V (Sato et al., VLSI Symposium 2008), both at unknown doses. No measured shift was compared for Po.", "limits": "There is no silicon channel, gate metal or fixed charge, and the layer was put at the interface by hand. The potentials have no explicit long-range electrostatics. PET-MAD's energies favour large dipoles more than r²SCAN's do, so it probably exaggerates differences between layers. The slab's free faces can set its gap. The melt's height is fixed by an assumed volume for each oxide, which the added thickness mostly repeats.", "note": "This is one small glass. Its step scatters from glass to glass by 0.6 to 1.2 V, depending on the layer, so only the mean of many is a prediction. A state's shares are as the DFT code divides it among the atoms, and another division would give other shares.", "zero_of_the_shifts": "The blank only adds HfO₂ to HfO₂, which should shift nothing, yet its vacuum step lies 0.41 ± 0.05 V from that of the stack with no layer, for an unknown cause. So the zero of these shifts is unsure by about that much, and those from the blank were mostly more negative than the measured ones.", "threshold_shift_of_all_cells_V": {"mean": -0.661, "standard_error": 0.072, "cells": 127, "mean_from_the_stack_with_no_layer": -0.252}, "r2SCAN": {"vacuum_step_hafnia_less_silica_eV": -1.389, "slab_gap_eV": 3.229, "highest_filled_state_shares": {"O": 0.95, "Si": 0.02, "Hf": 0.0, "Po": 0.02, "Mg": 0.01}, "lowest_empty_state_shares": {"O": 0.52, "Si": 0.01, "Hf": 0.03, "Po": 0.42, "Mg": 0.01}, "threshold_shift_V": -0.603, "largest_force_left_eV_per_angstrom": 0.059, "dopants": {"Mg": {"effective_coordination_number": 4.45, "oxygen_bond_angstrom": 2.047, "share_of_its_oxygens_on_Si": 0.29, "share_of_its_oxygens_on_Hf": 0.38}, "Po": {"effective_coordination_number": 3.72, "oxygen_bond_angstrom": 2.089, "share_of_its_oxygens_on_Si": 0.24, "share_of_its_oxygens_on_Hf": 0.38}}, "Si_O_Si_bridges": 44, "oxygens_on_one_Si": 8, "O_O_bonds": 0}, "structure_from_the_learned_potentials": {"cell_angstrom": [10.5, 10.5, 31.0], "elements": "O O Si O Si Si Si O O O O Si O O O O O O O Si O Si O Si O Si Si O O Si O Si O O O O O Si O O Si O Si Si O O Si O O O O Si Si O O O Si O Si O O O O O O O O Si O Si Si O Hf O O Hf O Hf O O Hf O Hf O O O O O Hf Hf O O Hf O O O O Hf O O Hf O O O O O O O Hf Hf O O O O Hf O Hf O Hf Hf O O Hf Hf Hf O O Hf O O Hf O Hf O O O O Hf O Hf O O O O O O Po Po Mg Po O O Po Po O O O O Mg O O O O Mg O Po O Mg O Mg Mg O O O", "tags": "011100011011011010010101011011011011110001000101111110110001100010011101221111111222212112211211212112111122122121222221122211212222211122112121111111111111111111111111111111", "positions_angstrom": [[1.367, 3.552, 9.362], [1.237, 4.884, 11.468], [6.819, 4.989, 9.856], [5.322, 2.693, 11.889], [2.68, 0.043, 7.567], [1.785, 3.06, 7.866], [7.221, 2.867, 6.251], [3.748, 7.811, 15.851], [9.011, 9.061, 11.313], [1.906, 1.447, 7.799], [6.359, 9.462, 11.713], [4.954, 8.77, 12.248], [5.672, 4.278, 8.954], [6.353, 4.829, 13.13], [7.896, 2.733, 13.067], [3.459, 10.0, 8.913], [3.881, 1.667, 13.741], [0.466, 3.497, 6.941], [2.461, 7.602, 8.893], [1.052, 2.643, 15.221], [6.526, 1.433, 5.85], [6.403, 6.315, 12.431], [8.234, 2.994, 7.603], [7.682, 9.929, 10.884], [9.153, 5.465, 6.873], [6.676, 3.503, 12.244], [9.014, 1.83, 12.165], [6.089, 9.77, 7.084], [10.303, 2.606, 11.492], [4.276, 0.271, 14.509], [8.081, 5.749, 9.192], [0.146, 9.012, 11.204], [3.134, 6.539, 20.05], [5.876, 3.805, 6.464], [2.145, 2.465, 16.406], [0.415, 9.536, 14.659], [6.107, 6.07, 10.84], [1.221, 3.341, 10.977], [10.291, 7.312, 8.186], [7.688, 7.738, 7.661], [4.943, 3.433, 7.775], [0.832, 10.161, 12.114], [8.811, 6.591, 7.994], [9.366, 3.856, 6.721], [3.839, 0.305, 6.419], [3.9, 8.479, 11.036], [5.399, 0.698, 6.816], [2.553, 2.539, 11.505], [0.752, 7.566, 11.647], [2.255, 6.306, 13.47], [1.721, 8.421, 17.554], [2.756, 4.94, 14.238], [1.015, 6.157, 12.415], [5.242, 8.067, 8.874], [7.423, 3.851, 10.848], [5.731, 0.355, 15.137], [3.756, 8.474, 9.445], [8.5, 3.417, 5.331], [6.584, 8.789, 8.251], [4.174, 9.668, 13.294], [3.675, 5.033, 15.577], [1.533, 9.385, 7.271], [3.312, 3.668, 7.564], [7.314, 9.8, 9.3], [8.121, 0.99, 11.102], [0.505, 9.265, 9.663], [5.182, 1.82, 8.006], [0.424, 0.22, 13.604], [10.139, 5.849, 13.214], [3.813, 2.716, 12.554], [1.046, 8.33, 8.449], [3.111, 10.419, 15.572], [8.373, 9.656, 24.134], [4.875, 0.592, 25.661], [8.408, 9.606, 18.218], [1.52, 0.04, 20.111], [1.428, 9.352, 22.024], [4.855, 5.413, 20.3], [8.379, 6.852, 21.714], [4.889, 9.388, 21.977], [10.067, 2.831, 21.531], [10.121, 5.524, 23.853], [1.369, 4.405, 24.138], [3.123, 0.268, 23.85], [3.122, 5.516, 23.843], [8.325, 9.383, 21.988], [10.123, 0.273, 23.842], [6.601, 9.218, 20.029], [1.346, 5.416, 20.291], [6.623, 6.992, 25.235], [1.371, 0.59, 25.663], [3.23, 1.298, 19.96], [4.861, 0.099, 20.242], [1.369, 3.032, 25.612], [4.942, 5.409, 18.138], [1.309, 0.53, 18.223], [4.868, 3.034, 25.616], [8.359, 5.421, 20.225], [3.121, 2.99, 23.656], [8.047, 6.081, 18.112], [6.629, 2.711, 21.472], [8.37, 5.844, 25.669], [4.916, 1.596, 21.735], [1.376, 4.102, 21.983], [1.319, 6.836, 21.768], [1.191, 1.625, 21.379], [10.122, 8.247, 23.655], [6.622, 8.245, 23.652], [6.58, 7.944, 21.625], [10.123, 6.994, 25.24], [4.872, 5.842, 25.657], [4.854, 6.826, 21.851], [10.123, 2.997, 23.655], [8.419, 1.607, 21.583], [3.123, 6.989, 25.231], [3.122, 8.241, 23.647], [10.124, 1.74, 25.236], [6.624, 0.273, 23.844], [6.623, 1.738, 25.24], [3.116, 2.691, 21.473], [6.548, 1.299, 19.776], [8.374, 0.59, 25.662], [1.372, 9.655, 24.134], [3.123, 1.739, 25.24], [10.133, 8.059, 21.555], [4.899, 4.106, 21.918], [8.372, 8.286, 25.608], [3.093, 7.941, 21.583], [4.872, 8.284, 25.605], [8.374, 3.032, 25.61], [4.872, 4.401, 24.137], [6.623, 5.52, 23.846], [8.373, 4.407, 24.14], [6.179, 8.155, 17.14], [10.067, 4.171, 20.059], [8.304, 4.154, 21.974], [1.375, 8.284, 25.606], [4.874, 9.655, 24.134], [1.277, 5.55, 18.164], [8.284, 0.033, 20.191], [1.374, 5.843, 25.664], [1.253, 1.527, 14.051], [6.617, 2.994, 23.659], [10.171, 9.554, 20.187], [9.412, 0.82, 13.368], [6.699, 3.985, 19.873], [0.182, 7.123, 17.522], [6.702, 5.729, 16.548], [3.137, 0.911, 17.278], [3.311, 4.072, 17.411], [10.031, 2.507, 15.795], [3.084, 4.059, 19.991], [4.108, 8.062, 17.733], [9.705, 0.626, 17.348], [0.565, 7.039, 15.514], [3.649, 4.209, 13.12], [4.567, 2.497, 17.588], [7.707, 1.286, 16.866], [6.384, 10.214, 16.807], [4.66, 10.176, 18.06], [7.817, 6.977, 12.713], [5.263, 7.33, 12.941], [3.144, 9.264, 20.059], [8.088, 2.549, 15.346], [9.405, 1.467, 19.167], [9.27, 7.364, 14.194], [1.402, 4.08, 14.548], [2.029, 8.711, 15.46], [7.113, 3.774, 16.556], [6.543, 2.609, 18.102], [7.373, 7.956, 18.618], [6.549, 6.611, 20.033], [10.094, 6.712, 19.931], [8.484, 6.051, 15.469]]}, "structure_after_r2SCAN": {"cell_angstrom": [10.5, 10.5, 31.0], "elements": "O O Si O Si Si Si O O O O Si O O O O O O O Si O Si O Si O Si Si O O Si O Si O O O O O Si O O Si O Si Si O O Si O O O O Si Si O O O Si O Si O O O O O O O O Si O Si Si O Hf O O Hf O Hf O O Hf O Hf O O O O O Hf Hf O O Hf O O O O Hf O O Hf O O O O O O O Hf Hf O O O O Hf O Hf O Hf Hf O O Hf Hf Hf O O Hf O O Hf O Hf O O O O Hf O Hf O O O O O O Po Po Mg Po O O Po Po O O O O Mg O O O O Mg O Po O Mg O Mg Mg O O O", "tags": "011100011011011010010101011011011011110001000101111110110001100010011101221111111222212112211211212112111122122121222221122211212222211122112121111111111111111111111111111111", "positions_angstrom": [[1.367, 3.552, 9.362], [1.116, 4.894, 11.456], [6.799, 5.019, 9.855], [5.236, 2.746, 11.891], [2.68, 0.043, 7.567], [1.785, 3.06, 7.866], [7.221, 2.867, 6.251], [3.558, 7.839, 15.905], [8.966, 9.131, 11.312], [1.906, 1.447, 7.799], [6.298, 9.504, 11.714], [4.894, 8.815, 12.255], [5.672, 4.278, 8.954], [6.284, 4.885, 13.126], [7.803, 2.769, 13.074], [3.459, 10.0, 8.913], [3.804, 1.729, 13.768], [0.466, 3.497, 6.941], [2.461, 7.602, 8.893], [0.914, 2.713, 15.223], [6.526, 1.433, 5.85], [6.346, 6.367, 12.413], [8.234, 2.994, 7.603], [7.621, 9.97, 10.884], [9.153, 5.465, 6.873], [6.591, 3.55, 12.249], [8.914, 1.879, 12.148], [6.089, 9.77, 7.084], [10.212, 2.626, 11.459], [4.178, 0.309, 14.509], [8.081, 5.749, 9.192], [0.095, 9.04, 11.203], [2.945, 6.638, 20.039], [5.876, 3.805, 6.464], [1.964, 2.548, 16.446], [0.266, 9.66, 14.741], [6.07, 6.106, 10.82], [1.145, 3.352, 10.969], [10.291, 7.312, 8.186], [7.688, 7.738, 7.661], [4.943, 3.433, 7.775], [0.777, 10.154, 12.165], [8.811, 6.591, 7.994], [9.366, 3.856, 6.721], [3.839, 0.305, 6.419], [3.863, 8.495, 11.035], [5.399, 0.698, 6.816], [2.462, 2.549, 11.525], [0.606, 7.567, 11.672], [2.141, 6.331, 13.454], [1.511, 8.477, 17.632], [2.662, 4.981, 14.229], [0.886, 6.149, 12.426], [5.242, 8.067, 8.874], [7.375, 3.89, 10.872], [5.637, 0.361, 15.134], [3.756, 8.474, 9.445], [8.5, 3.417, 5.331], [6.584, 8.789, 8.251], [4.09, 9.726, 13.275], [3.589, 5.048, 15.556], [1.533, 9.385, 7.271], [3.312, 3.668, 7.564], [7.314, 9.8, 9.3], [8.012, 1.044, 11.091], [0.505, 9.265, 9.663], [5.182, 1.82, 8.006], [0.322, 0.28, 13.618], [10.024, 5.833, 13.251], [3.726, 2.754, 12.559], [1.046, 8.33, 8.449], [3.001, 10.483, 15.573], [8.175, 9.729, 24.13], [4.677, 0.665, 25.658], [8.244, 9.69, 18.193], [1.342, 0.126, 20.107], [1.238, 9.436, 22.003], [4.67, 5.508, 20.301], [8.19, 6.944, 21.708], [4.699, 9.472, 21.968], [9.873, 2.917, 21.532], [9.922, 5.597, 23.849], [1.17, 4.478, 24.134], [2.925, 0.341, 23.846], [2.923, 5.588, 23.84], [8.13, 9.472, 21.976], [9.925, 0.346, 23.838], [6.422, 9.321, 20.022], [1.156, 5.502, 20.285], [6.425, 7.064, 25.231], [1.173, 0.663, 25.659], [3.039, 1.394, 19.962], [4.679, 0.201, 20.247], [1.17, 3.105, 25.609], [4.735, 5.534, 18.128], [1.132, 0.606, 18.21], [4.67, 3.107, 25.612], [8.169, 5.513, 20.234], [2.922, 3.063, 23.652], [7.855, 6.156, 18.13], [6.436, 2.804, 21.473], [8.172, 5.917, 25.665], [4.727, 1.683, 21.733], [1.191, 4.187, 21.967], [1.125, 6.92, 21.759], [0.99, 1.715, 21.362], [9.923, 8.32, 23.652], [6.424, 8.318, 23.648], [6.384, 8.042, 21.625], [9.924, 7.067, 25.237], [4.674, 5.915, 25.654], [4.658, 6.907, 21.848], [9.925, 3.07, 23.651], [8.228, 1.692, 21.588], [2.925, 7.062, 25.227], [2.924, 8.314, 23.644], [9.925, 1.813, 25.232], [6.426, 0.346, 23.841], [6.425, 1.811, 25.236], [2.921, 2.785, 21.466], [6.371, 1.404, 19.778], [8.175, 0.664, 25.658], [1.174, 9.728, 24.13], [2.924, 1.812, 25.237], [9.943, 8.149, 21.545], [4.7, 4.19, 21.905], [8.173, 8.359, 25.604], [2.901, 8.028, 21.581], [4.673, 8.356, 25.602], [8.176, 3.105, 25.606], [4.673, 4.474, 24.134], [6.425, 5.593, 23.842], [8.174, 4.48, 24.136], [6.006, 8.226, 17.161], [9.876, 4.274, 20.069], [8.102, 4.239, 21.965], [1.176, 8.357, 25.603], [4.675, 9.728, 24.13], [1.11, 5.602, 18.155], [8.098, 0.134, 20.201], [1.176, 5.916, 25.66], [1.136, 1.605, 14.045], [6.419, 3.066, 23.655], [9.979, 9.658, 20.183], [9.314, 0.852, 13.33], [6.503, 4.087, 19.868], [0.016, 7.162, 17.501], [6.53, 5.836, 16.564], [2.988, 1.011, 17.277], [3.155, 4.167, 17.416], [9.883, 2.58, 15.768], [2.898, 4.146, 19.966], [3.965, 8.168, 17.758], [9.543, 0.73, 17.377], [0.448, 7.132, 15.516], [3.547, 4.254, 13.101], [4.422, 2.611, 17.594], [7.556, 1.385, 16.879], [6.25, 10.29, 16.84], [4.498, 10.289, 18.064], [7.753, 7.04, 12.69], [5.208, 7.376, 12.947], [2.969, 9.357, 20.055], [7.934, 2.639, 15.357], [9.232, 1.588, 19.175], [9.208, 7.428, 14.137], [1.296, 4.143, 14.551], [1.867, 8.791, 15.533], [6.978, 3.895, 16.55], [6.391, 2.705, 18.094], [7.21, 8.045, 18.632], [6.352, 6.718, 20.035], [9.91, 6.82, 19.907], [8.291, 6.35, 15.52]]}, "run_times": ["melt and quench of 2 cells with the learned potential PET-MAD, 64 runs (174 atoms): 2,159 to 5,844 s each on 4 vCPUs (AMD EPYC, Intel Xeon).", "r²SCAN relaxation, 128 runs (174 atoms): 508 to 2,954 s each on 16 vCPUs (AMD EPYC, Intel Xeon).", "HSE06 single point, 4 runs (174 atoms): 959 to 1,443 s each on 16 vCPUs (AMD EPYC)."]}